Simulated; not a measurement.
{"formula": "Ti2Pd6Pt", "space_group": "C2/m", "property": "plasma frequency and Fermi velocity", "method": {"name": "r²SCAN", "program": "The DFT code and BoltzTraP2 26.3.1", "known_error": "In our tests on 28 metals, its plasma frequencies missed the measured ones by 13% in the median and were mostly too high, most of all in the magnets Fe and FeSn, at 1.7 and 2.6 times the measured."}, "notes": ["BoltzTraP2 interpolated the bands from 1101 irreducible k-points. The sums over the Fermi surface are at 300 K, without spin–orbit coupling. The plasma frequency is Drude's, unscreened. All electrons are taken to have one mean free path λ, which isn't calculated. Correlations that make electrons heavier are left out."], "values": {"plasma_frequency_eV": 3.02, "rms_fermi_velocity_1e5_m_per_s": 2.67, "resistivity_times_mean_free_path_1e-16_ohm_m2": 16.5, "lowest_plasma_frequency_eV": 2.64, "highest_plasma_frequency_eV": 3.34, "resistivity_times_mean_free_path_along_best_axis_1e-16_ohm_m2": 13.7, "resistivity_times_mean_free_path_along_worst_axis_1e-16_ohm_m2": 18.8}, "structure": {"cell": {"a": 8.838, "b": 3.91, "c": 8.243, "beta": 109.62}, "sites": [["Ti", "4i", 0.3348, 0, 0.7781], ["Pd", "4i", 0.0016, 0, 0.6682], ["Pd", "4i", 0.3323, 0, 0.4452], ["Pd", "4i", 0.3336, 0, 0.1085], ["Pt", "2a", 0, 0, 0]], "relaxed_in": "r²SCAN", "starting_structure": "a calculated one from the Alexandria database"}, "ground_state": {"method": "r²SCAN", "program": "dft", "energy_above_hull_meV_per_atom": 63, "magnetic_order": "none"}, "notes_on_the_results": {"notes": ["The plasma frequency is 3.34 eV at 15° from [10−1], 3.03 at 11° from [101] and 2.64 along b, with a root mean square of 3.02. On their own k-mesh, these sums have 0.73 states per eV and atom at the Fermi level.", "The resistivity times λ is 13.7 × 10⁻¹⁶ Ω m² at 2° from c, 18.0 at 2° from the normal to the bc plane and 18.8 along b, with a harmonic mean of 16.5."]}, "run_times": {"this_property": ["r²SCAN single point with band energies, 5 runs (9 atoms, 320 k-points): from 9 s (bands at 164 k-points) to 26 s (bands at 1,101 k-points) on 16 vCPUs (AMD EPYC), summing to 90 s.", "BoltzTraP2, band interpolation and Boltzmann transport, 3 runs (9 atoms, 5 bands): from 3 s (164 irreducible k-points) to 6 s (1,101 irreducible k-points) on 4 vCPUs (AMD EPYC), summing to 13 s.", "Together these used 25 vCPU-minutes."]}}